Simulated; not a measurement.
{"formula": "RbGaGeSe3", "space_group": "Cmcm", "property": "spin–orbit splittings at the band edges", "method": {"name": "r²SCAN with spin–orbit coupling", "program": "dft", "known_error": "In our tests on 11 semiconductors with no atom heavier than tellurium, r²SCAN's split-off energies were typically 5% under the measured ones (in Carrier and Wei, arXiv:cond-mat/0403409), while its gaps are usually too narrow, and its spin splittings have had only one test against measurement (Sakano et al., arXiv:1205.3005)."}, "notes": ["The bands, and so the gap, were made self-consistent with spin–orbit coupling, with no atom moved.", "The crystal has an inversion, which with time reversal keeps every level twofold, so no band's spins are split.", "Coordinates of k are in the reciprocal axes of the conventional cell."], "caution": "The crystal's structure or ground state is in some doubt; see the notes after the results.", "values": {"r²SCAN_gap_without_the_coupling_eV": 0.59, "r²SCAN_gap_with_the_coupling_eV": 0.59, "valence_top_at": "near k = (0.22, 0, 0)", "conduction_bottom_at": "zone-boundary point k = (0, 1, 0)", "valence_spin_splitting_meV": 0, "valence_spin_splitting_coefficient_α_eV_Å": 0, "conduction_spin_splitting_meV": 0, "conduction_spin_splitting_coefficient_α_eV_Å": 0}, "structure": {"cell": {"a": 4.041, "b": 15.169, "c": 10.696}, "sites": [["Rb", "4c", 0, 0.2612, 0.25], ["Ga", "4c", 0, 0.5457, 0.25], ["Ge", "4a", 0, 0, 0], ["Se", "4c", 0, 0.9466, 0.25], ["Se", "8f", 0, 0.3755, 0.5595]], "relaxed_in": "r²SCAN+rVV10", "starting_structure": "a calculated one from the Open Quantum Materials Database"}, "ground_state": {"method": "r²SCAN+rVV10", "program": "dft", "energy_above_hull_meV_per_atom": 94, "magnetic_order": "none"}, "notes_on_the_results": {"notes": ["Without the coupling, neither edge is a threefold level that lies clear of the other bands, so no split-off energy is given.", "The remaining notes are on the crystal's structure and ground state.", "At its size, the gap in r²SCAN+rVV10 is typically 20 to 40% too narrow, by our tests, and can be under half the real one."]}, "run_times": {"this_property": ["r²SCAN single point, 2 runs (12 atoms): 18 s (48 k-points) and 27 s (120 k-points) on 4 vCPUs (Intel Xeon).", "r²SCAN single point with band energies (12 atoms, 80 k-points, bands at 100 k-points): 18 s on 16 vCPUs (Intel Xeon).", "r²SCAN single point with band energies (12 atoms, 80 k-points, bands at 21 k-points): 50 s on 4 vCPUs (Intel Xeon).", "r²SCAN+SOC single point with band energies (12 atoms, 81 k-points, with a search for the band edges over many further k-points): 22 s on 16 vCPUs (Intel Xeon).", "Together these used 17 vCPU-minutes."]}}